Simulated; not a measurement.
{"formula": "Cu2AuZnAl", "space_group": "P2_1/m", "property": "plasma frequency and Fermi velocity", "method": {"name": "r²SCAN", "program": "The DFT code and BoltzTraP2 26.3.1", "known_error": "In our tests on 28 metals, its plasma frequencies missed the measured ones by 13% in the median and were mostly too high, most of all in the magnets Fe and FeSn, at 1.7 and 2.6 times the measured."}, "notes": ["BoltzTraP2 interpolated the bands from 7595 irreducible k-points. The sums over the Fermi surface are at 300 K, without spin–orbit coupling. The plasma frequency is Drude's, unscreened. All electrons are taken to have one mean free path λ, which isn't calculated. Correlations that make electrons heavier are left out."], "structure": {"cell": {"a": 6.36, "b": 3.761, "c": 6.485, "beta": 104.57}, "sites": [["Cu", "2e", 0.0069, 0.25, 0.1461], ["Cu", "2e", 0.9669, 0.25, 0.5968], ["Au", "2e", 0.6624, 0.25, 0.8129], ["Zn", "2e", 0.3275, 0.25, 0.4862], ["Al", "2e", 0.2947, 0.25, 0.9022]], "relaxed_in": "r²SCAN", "starting_structure": "a calculated one from the Alexandria database"}, "values": {"plasma_frequency_eV": 6.78, "rms_fermi_velocity_1e5_m_per_s": 9.21, "resistivity_times_mean_free_path_1e-16_ohm_m2": 10.4, "lowest_plasma_frequency_eV": 6.67, "highest_plasma_frequency_eV": 6.89, "resistivity_times_mean_free_path_along_best_axis_1e-16_ohm_m2": 9.77, "resistivity_times_mean_free_path_along_worst_axis_1e-16_ohm_m2": 10.9}, "ground_state": {"method": "r²SCAN", "program": "dft", "energy_above_hull_meV_per_atom": 89, "magnetic_order": "none"}, "notes_on_the_results": {"notes": ["The plasma frequency is 6.89 eV along b, 6.79 at 9° from [101] and 6.67 at 10° from [10−1], with a root mean square of 6.78. On their own k-mesh, these sums have 0.31 states per eV and atom at the Fermi level.", "The resistivity times λ is 9.77 × 10⁻¹⁶ Ω m² along b, 10.5 at 7° from the normal to the ab plane and 10.9 at 7° from a, with a harmonic mean of 10.4."]}, "run_times": {"this_property": ["r²SCAN single point with band energies, 17 runs (10 atoms, 288 k-points): from 6 s (bands at 144 k-points) to 41 s (bands at 1,085 k-points) on 16 vCPUs, summing to 6.4 min.", "BoltzTraP2, band interpolation and Boltzmann transport, 4 runs (10 atoms, 7 bands): from 10 s (390 irreducible k-points) to 49 s (2,713 irreducible k-points) on 4 vCPUs (AMD EPYC), summing to 87 s.", "BoltzTraP2, band interpolation and Boltzmann transport (10 atoms, 7 bands, 7,595 irreducible k-points): 2.2 min on 32 vCPUs (AMD EPYC).", "Together these used 3.0 vCPU-hours."]}}